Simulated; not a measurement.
{"formula": "Sc3Cu2", "space_group": "P4/mbm", "property": "plasma frequency and Fermi velocity", "method": {"name": "r²SCAN", "program": "The DFT code and BoltzTraP2 26.3.1", "known_error": "In our tests on 28 metals, its plasma frequencies missed the measured ones by 13% in the median and were mostly too high, most of all in the magnets Fe and FeSn, at 1.7 and 2.6 times the measured."}, "notes": ["BoltzTraP2 interpolated the bands from 285 irreducible k-points. The sums over the Fermi surface are at 300 K, without spin–orbit coupling. The plasma frequency is Drude's, unscreened. All electrons are taken to have one mean free path λ, which isn't calculated. Correlations that make electrons heavier are left out.", "These are the figures of the magnetic order that is given, and can change much with that order."], "caution": "The crystal's structure or ground state is in some doubt; see the notes after the results.", "values": {"plasma_frequency_eV": 2.53, "rms_fermi_velocity_1e5_m_per_s": 2.27, "resistivity_times_mean_free_path_1e-16_ohm_m2": 19.3, "lowest_plasma_frequency_eV": 2.22, "highest_plasma_frequency_eV": 3.05, "resistivity_times_mean_free_path_along_best_axis_1e-16_ohm_m2": 14.5, "resistivity_times_mean_free_path_along_worst_axis_1e-16_ohm_m2": 23.1, "spin_polarisation_of_current_percent": -2}, "structure": {"cell": {"a": 7.414, "c": 3.445}, "sites": [["Sc", "2a", 0, 0, 0], ["Sc", "4h", 0.1636, 0.6636, 0.5], ["Cu", "4g", 0.3737, 0.8737, 0]], "relaxed_in": "r²SCAN", "starting_structure": "a guess, made by putting other elements into a known structure and scaling its cell"}, "ground_state": {"method": "r²SCAN", "program": "dft", "energy_above_hull_meV_per_atom": 68, "magnetic_order": "ferromagnetic"}, "notes_on_the_results": {"notes": ["The plasma frequency is 2.22 eV in the ab plane and 3.05 along c, with a root mean square of 2.53.", "The resistivity times λ is 23.1 × 10⁻¹⁶ Ω m² in the ab plane and 14.5 along c, with a harmonic mean of 19.3.", "The mean plasma frequency is 1.77 eV for the majority spin and 1.81 eV for the minority spin, which add in squares. In these sums the two spins have 0.40 and 0.50 states per eV and atom, with root-mean-square velocities of 2.39 and 2.17 × 10⁵ m/s. With one relaxation time, the current's spin polarisation is 2%, in favour of the minority spin.", "The remaining notes are on the crystal's structure and ground state.", "Another structure of this formula, one from Alexandria in space group P4/mmm, lies 35 meV per atom below the crystal.", "DFT often gives a metal weak moments that the real one lacks, so this one's may not be real."]}, "run_times": {"this_property": ["r²SCAN single point with band energies, 5 runs (10 atoms, 500 k-points, spin-polarised): from 23 s (bands at 54 k-points) to 62 s (bands at 285 k-points) on 16 vCPUs, summing to 3.1 min.", "BoltzTraP2, band interpolation and Boltzmann transport, 3 runs (10 atoms): from 4 s (21 bands, 54 irreducible k-points) to 6 s (22 bands, 285 irreducible k-points) on 4 vCPUs (Intel Xeon), summing to 14 s.", "Together these used 51 vCPU-minutes."]}}